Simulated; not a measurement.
{"formula": "Ba3Y2O6", "space_group": "I4/mmm", "property": "point defect", "of": {"defect": "interstitial Y"}, "method": {"name": "r²SCAN supercell at one k-point, searched from several starting structures in PBEsol, corrected for its size, and set against HSE06's band edges", "program": "VASP 6.6.1, with our DFT code for the band edges and the permittivity, and pydefect 0.10.1 for the correction"}, "notes": ["Charges from +3 to +1 were calculated, in a supercell of 55 atoms whose images lie 9.8 Å apart. There, at one mean-value k-point, away from Γ, VASP relaxed six defect structures with PBEsol, and then, with r²SCAN, the best at each charge that the defect held. A relaxation stops, often at its first step in the second functional, once it is predicted to gain under 4 meV more in the first or 8 meV in the second, and that gain is counted. One that runs out of steps may have up to 50 meV left. The size correction (after Kumagai and Oba) uses a static permittivity of 21 to 59 by axis.", "Only its likeliest places were calculated, so a lower one may have been missed. Only the nearest neighbours are listed, so longer bonds may be left out.", "The remaining notes are on the crystal's structure and ground state.", "The gap in r²SCAN is typically 20 to 30% too narrow, by our tests."], "caution": "Some of these results are doubtful; see the notes after them.", "structure": {"cell": {"a": 4.374, "c": 21.475}, "sites": [["Ba", "2a", 0, 0, 0], ["Ba", "4e", 0, 0, 0.1828], ["Y", "4e", 0, 0, 0.3987], ["O", "4e", 0, 0, 0.3001], ["O", "8g", 0, 0.5, 0.0826]], "relaxed_in": "r²SCAN", "starting_structure": "a calculated one from the Materials Project"}, "values": {"stable_charges": null, "transition_levels": null, "formation_energy_with_fermi_level_at_valence_band_top_eV": null, "formation_energy_with_fermi_level_in_mid_gap_eV": null}, "ground_state": {"method": "r²SCAN", "program": "our DFT code", "energy_above_hull_meV_per_atom": 48, "magnetic_order": "none"}, "notes_on_the_results": {"notes": ["The band edges are HSE06's, by our DFT code, 4.0 eV apart. Aligned by the mean electrostatic potential, HSE06's valence-band top lies 0.74 eV below r²SCAN's, and its conduction-band bottom 0.34 eV above r²SCAN's, whose gap is 2.91 eV with the supercell's settings. Unless it is said below, a deep level stays put while those edges move, so its depth changes by that edge's shift.", "The defect's levels aren't settled, since at a charge of +1 the whole cell rearranged. Started from the same rearrangement, the perfect supercell gains nothing that matters in PBEsol, so the rearrangement is the defect's own, and reaches too far for this cell.", "The study goes on without counting those runs of the defect, so none of the numbers below is settled. That leaves no calculated state at a charge of +1, though one there may be stable. It may lie far lower, so any formation energy below may be far too high, and any charge beyond those that were calculated is a guess. As the Fermi level rises through the gap, the defect's charge goes from +3 to +2, then +1, then 0. (+3/+2) lies 3.40 eV above the valence-band top and 0.59 eV below the conduction-band bottom: its electron traps itself on a pair of Y that were 4.38 Å apart, though it is at the point of spreading. That comes from the closed shell's own orbital, counted from the band edge, which avoids the self-interaction that spreads such a carrier. This level moves with that edge, so HSE06's shift is no part of its depth. In our tests an electron that spreads this far over its neighbours came out up to 1 eV deeper than in HSE06, where that charge often wasn't stable. (+2/+1) isn't settled: at a charge of +1, a state that holds its electron may be missing. (+1/0) isn't settled: at a charge of +1, a state that holds its electron may be missing. It isn't known whether the defect can turn negative.", "At a charge of +3, it has 4 O at 2.12 Å. At a charge of +2 the defect has the trapped electron. It is shared by two Y, which close from 4.38 to 4.26 Å and hold 22% of its orbital each.", "Formation energy, not settled: −1.16 eV with the Fermi level in mid-gap (−7.14 eV at the valence-band top and 4.18 eV or less at the conduction-band bottom), under the conditions of growth that favour the defect most, with a chemical potential, counted from the element at 0 K, of −1.60 eV for Y, in equilibrium with solid BaO from the Materials Project, solid BaY₂O₄ from the Materials Project and solid Ba₂O from our own calculations. Under the conditions that favour it least, it costs 6.54 eV more. Where the energy is below zero, the defect would form until it had moved the Fermi level. These energies put the crystal 48 meV per atom above its competing phases of other formulas, so it is taken as level with them, which narrows the chemical potentials' range or fixes them.", "At a charge of +2 the defect can capture a hole from the valence-band top, which frees 3.40 eV. Its luminescence isn't settled, since its levels aren't, so these numbers are only for information. The atoms then move, by 3.2 amu^½ Å in mass-weighted distance, and give 0.90 eV to phonons, so the emission peaks at 2.50 eV. Of that relaxation, 0.40 eV is the correction for the cell's size, mostly for the ions' polarisation beyond it. The motion and its forces are only those within the cell. By the forces that set off that motion, the phonons' mean energy is 44 meV, and so the Huang–Rhys factor is 21. That makes the band 0.47 eV wide at half its height in the cold, and 0.56 eV at 300 K. The two states' parabolas cross 1.7 eV up, which is the classical barrier to capture without light. Any error in HSE06's gap passes into these energies.", "At a charge of +3 and +1 at least one starting structure didn't settle, or rearranged the whole cell, and is left out.", "These further numbers aren't settled. A state at a charge of +1 isn't counted, since the whole cell rearranged. If it is counted, then by r²SCAN's own states, at +3 and +1, without the trapped one, the uncounted state at a charge of +1 misses being stable by 1.00 eV.", "The remaining notes are on the crystal's structure and ground state.", "Learned potentials relaxed some other structures of this formula and put them higher, and DFT didn't calculate them, so one may still be lower."], "on_the_method": {"known_error": "This sort of defect wasn't checked systematically, but donors' levels deeper than 0.1 eV were 0.4 eV from measured ones on average, and anion vacancies' 0.6 eV; formation energies were 0.5 eV off for Schottky and Frenkel pairs, nearly all in halides, and a like calculation of neutral oxygen vacancies was 0.8 eV off."}}, "run_times": {"this_property": ["Our DFT code, r²SCAN single point (11 atoms, 64 k-points): 3 s on 4 vCPUs (AMD EPYC 9R45).", "Our DFT code, HSE06 single point (11 atoms, 64 k-points): 11 min on 16 vCPUs (AMD EPYC).", "Our DFT code, r²SCAN single point with band energies (11 atoms, 147 k-points, bands at 4 k-points): 9 s on 4 vCPUs (AMD EPYC).", "Our DFT code, r²SCAN DFPT Γ-point phonons, permittivity and Born charges with their ground state (11 atoms, 72 k-points, further k-points of its own for the field's response): 20 s on 16 vCPUs (AMD EPYC).", "pydefect, finite-size charge corrections, 15 runs: 2 to 7 s each on 4 vCPUs (AMD EPYC), summing to 53 s.", "Its runs, timed or not, include those on the perfect crystal, and any on an element, but not those behind its hull of competing phases."]}}